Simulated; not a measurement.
{"formula": "CsCrP2Se3S4", "space_group": "C2", "property": "band gap", "method": {"name": "HSE06, without phonons or spin–orbit coupling", "program": "dft", "known_error": "In our tests on 44 magnetic insulators of 3d metals, HSE06 missed the measured gap, mostly an edge of absorption, by 0.7 eV on average, and was usually too wide."}, "notes": ["Whether the gap is direct is judged in the zone of the magnetic cell, which is twice as large as the crystal's primitive cell and folds its bands.", "HSE06 can open a false gap in a magnetic chalcogenide, pnictide or intermetallic compound of V, Cr, Fe, Co or Ni that is really a metal, or make a real gap far too wide: in one of our tests three times the measured one.", "Excitations within a partly filled d shell can absorb light far below this gap.", "The remaining notes are on the crystal's structure and ground state.", "r²SCAN+rVV10 can choose the wrong magnetic order, or give one to a crystal that really has none."], "structure": {"cell": {"a": 8.902, "b": 9.66, "c": 6.872, "beta": 96.84}, "sites": [["Cs", "2a", 0, 0, 0], ["Cr", "2b", 0, 0.6115, 0.5], ["P", "4c", 0.2038, 0.2668, 0.5774], ["Se", "2b", 0, 0.1231, 0.5], ["Se", "4c", 0.1535, 0.6381, 0.2134], ["S", "4c", 0.1432, 0.4418, 0.7074], ["S", "4c", 0.1764, 0.783, 0.6541]], "relaxed_in": "r²SCAN+rVV10", "starting_structure": "a calculated one from the Open Quantum Materials Database"}, "values": {"band_gap_eV": 2.74, "gap_type": "indirect", "least_direct_gap_eV": 2.83}, "ground_state": {"method": "r²SCAN+rVV10", "program": "dft", "energy_above_hull_meV_per_atom": 1, "band_gap_eV": 1.93, "magnetic_order": "antiferromagnetic"}, "run_times": {"this_property": ["HSE06 single point with band energies (22 atoms, 16 k-points, bands at 6 k-points, spin-polarised): 61 s on 32 vCPUs (Intel Xeon)."]}}